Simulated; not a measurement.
{"material": "amorphous B₅₈Na₁₈Si₁₈Zn₆ oxide", "nominal_atomic_percent": {"B": 24.37, "Na": 7.56, "O": 57.98, "Si": 7.56, "Zn": 2.52}, "how_its_cells_were_made": "The learned potential PET-MAD-S 1.6 cooled 6 melts of about 100 atoms (starting temperature 2900 to 4400 K) at 79 to 120 K/ps, with its pressure corrected to DFT's, to 45% of their starting temperature, and then to 300 K in a few ps. VASP, in r²SCAN+rVV10 without spin, then relaxed each glass's atoms and volume at 0 K. Springs kept the hot anions from pairing. So fast a quench leaves more disorder than a real glass has, and the composition may really crystallise or unmix.", "cell": "Number 4 of 6. One cell's values scatter about the glass's.", "atoms_in_the_cell": {"B": 25, "Na": 7, "O": 58, "Si": 7, "Zn": 3}, "structure": {"method": "A learned potential's quench, last relaxed in r²SCAN+rVV10 by our DFT code.", "cubic_cell_side_angstrom": 10.662, "positions_angstrom": {"B": [[3.74, 6.94, 7.11], [0.44, 0.65, 9.42], [0.22, 1.35, 0.57], [6.14, 4.77, 3.8], [7.73, 3.23, 9.59], [4.75, 5.39, 0.0], [0.21, 8.03, 7.15], [7.14, 7.99, 9.46], [5.9, 0.74, 1.23], [10.19, 4.96, 4.72], [2.83, 9.24, 0.65], [0.17, 4.54, 7.16], [8.36, 5.06, 3.09], [3.75, 3.65, 9.13], [8.51, 4.47, 0.8], [6.83, 8.43, 1.28], [2.7, 1.63, 8.47], [7.2, 5.61, 9.89], [4.35, 0.4, 10.0], [5.3, 10.58, 5.35], [7.94, 0.58, 2.69], [1.13, 2.48, 2.52], [1.7, 6.22, 8.3], [8.49, 8.93, 3.15], [3.49, 3.25, 6.81]], "Na": [[2.44, 9.22, 8.5], [7.95, 0.08, 9.92], [7.21, 5.31, 6.94], [5.94, 1.69, 7.68], [3.94, 2.2, 3.53], [1.17, 2.3, 5.54], [0.86, 10.36, 2.79]], "O": [[0.58, 5.35, 3.97], [7.04, 5.38, 2.99], [0.98, 7.46, 8.08], [0.13, 1.75, 1.85], [6.0, 3.41, 3.79], [5.47, 1.3, 5.12], [2.23, 8.18, 10.6], [8.2, 3.25, 0.25], [3.07, 5.25, 3.46], [7.84, 2.12, 8.83], [8.69, 9.81, 6.57], [7.41, 2.92, 5.99], [3.49, 10.11, 10.43], [2.72, 9.4, 1.96], [8.33, 5.62, 0.14], [7.26, 6.74, 8.95], [6.73, 8.99, 8.59], [5.81, 10.21, 6.6], [1.4, 3.75, 1.98], [7.74, 1.44, 3.73], [10.15, 3.94, 8.15], [3.73, 6.12, 0.56], [3.47, 3.81, 5.56], [9.77, 7.4, 6.59], [8.9, 5.2, 4.36], [0.54, 0.09, 0.15], [4.02, 1.07, 8.83], [7.68, 8.22, 2.38], [5.56, 8.71, 1.41], [4.72, 9.71, 4.57], [5.99, 5.82, 0.03], [2.58, 2.9, 9.29], [7.29, 0.59, 1.49], [10.16, 1.3, 6.43], [5.37, 5.5, 4.66], [1.61, 0.74, 8.63], [8.88, 10.24, 2.92], [2.81, 2.1, 7.05], [3.35, 6.5, 5.87], [3.11, 6.56, 8.24], [4.38, 4.14, 10.18], [9.07, 4.51, 2.08], [4.23, 3.84, 7.83], [1.34, 5.2, 7.35], [10.0, 0.03, 8.74], [7.5, 8.39, 0.05], [4.73, 7.87, 7.24], [0.06, 2.08, 10.08], [0.51, 9.35, 6.8], [1.4, 6.32, 1.67], [7.18, 4.39, 9.07], [5.0, 0.88, 2.18], [1.48, 5.74, 9.74], [10.37, 4.26, 5.88], [1.75, 1.94, 3.53], [7.13, 7.82, 6.18], [9.0, 8.34, 4.3], [5.59, 0.68, 10.52]], "Si": [[1.61, 5.16, 2.75], [10.06, 10.54, 7.11], [6.1, 8.7, 7.12], [3.78, 5.29, 4.91], [8.65, 8.35, 5.86], [2.22, 6.61, 0.3], [6.74, 2.26, 4.7]], "Zn": [[0.79, 3.82, 9.63], [8.9, 2.54, 7.24], [4.51, 9.65, 2.7]]}}, "density": {"method": "The volume that VASP's r²SCAN+rVV10 gave after the learned potential's quench.", "known_error": "It was 4% from the measured density (root mean square) in 45 oxide glasses and dense films.", "g_per_cm3": 2.4}, "thermal_conductivity": {"method": "Calculated by the harmonic theory of Allen and Feldman, in r²SCAN+rVV10 without spin, by our plane-wave PAW DFT code. That relaxed the cell's atoms again at its volume, to 0.003 eV/Å, and found its force constants by perturbation theory, at 500 eV and Γ. They were interpolated to 4×4×4 wavevectors, with the long-ranged forces of the Born charges. A mode's diffusivity sums its couplings to the others by the heat flux, and we gave that sum's delta function a Gaussian's standard deviation of 1.7 meV, which is four spacings of the lower half of the modes. The modes have Bose–Einstein statistics, and the structure is frozen at every temperature. Anharmonicity, the long free paths of sound waves, any electrons' heat and a film's interfaces are left out.", "known_error": "It usually reads low, and it failed its check on films. For about 55 bulk oxide glasses at room temperature, it gave a median 0.8 of the measured value, and 0.65 to 1.1 for eight in ten. About a quarter of those were measured as diffusivities, which we multiplied by our own heat capacities. For 19 oxide and nitride films the median was 0.8 too, but that range was 0.5 to 1.6, and it predicted the changes between one laboratory's films no better than assuming none. In–Zn and In–Ga–Zn oxides read 0.45 to 0.75, and no oxide of Hf or Zr could be checked. Other temperatures are nearly unchecked, and the cold values can be much lower still, as Si₃N₄'s was at 100 K.", "cautions": ["Some of these results are doubtful; see the notes after them."], "at_300_k_w_per_m_k": 0.641, "along_x_y_and_z_at_300_k_w_per_m_k": [0.56, 0.561, 0.802], "by_temperature_w_per_m_k": {"100 K": 0.344, "150 K": 0.449, "200 K": 0.528, "250 K": 0.59, "300 K": 0.641, "400 K": 0.718, "500 K": 0.771, "600 K": 0.81}, "notes_on_the_results": {"cautions": ["In this cell, some interpolated modes away from Γ are imaginary, and are left out."]}}, "dielectric_response": {"method": "Perturbation theory in r²SCAN+rVV10 by our DFT code, on a shifted 2×2×2 mesh, with the ions' part from the harmonic modes at Γ. One soft mode can dominate that part in a cell.", "known_error": "These weren't themselves checked against measurements. In 356 oxide cells both constants were a median 2% above those of a method in VASP, whose static constant erred by about 25% against measured oxides. That one was 1.6 to 1.8 times too high for five of nine films with much La or Zr, and only 0.4 to 0.6 of the four highest measured constants, those of Nb₂O₅, SrTa₂O₆, LaLuO₃ and a bismuth borate.", "electronic_dielectric_constant": 2.31, "static_dielectric_constant": 5.4, "mean_born_charges_e": {"B": 2.17, "Na": 1.09, "O": -1.56, "Si": 3.24, "Zn": 1.97}}, "run_times": ["r²SCAN+rVV10 relaxation, perturbation theory with a field and Allen–Feldman sums in our DFT code (100 atoms): 405 s on 16 vCPUs (AMD EPYC)."]}